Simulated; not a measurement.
{"formula": "Li3Y2NpTe6", "space_group": "C2/m", "property": "relaxed structure and formation energy", "method": {"name": "r²SCAN+rVV10", "program": "dft", "known_error": "On compounds of Pa to Cm in our tests, with or without rVV10, it missed over 50 measured formation enthalpies by 0.07 to 0.08 eV per atom and 147 volumes by 2.2% on average. Its competing phases and elements may have used any of our builds."}, "notes": ["A learned potential took the relaxation's first steps, and DFT finished it. No distortion of lower symmetry was looked for, except any that an order of spins or orbitals brings, so the crystal may be unstable against one.", "The values with spin–orbit coupling rest on a further run, with no atom moved and the spins started along c. All the others leave it out. With Pa to Cm we haven't tested the coupling's effect on the formation energy against measurement, and it can differ much between functionals and between programs.", "In our tests the cohesive energies of 22 transition metals missed by 0.4 eV per atom on average, and a compound carries its elements' errors in proportion.", "In our tests the cohesive energies of Th to Cm missed by up to 1 eV per atom.", "A label such as Li1 counts that element's sites, in the structure's order.", "The formation energy is relative to bcc Li, hcp Y (ferromagnetic in r²SCAN+rVV10, unlike the real metal; the moments lower that metal by about 40 meV per Y atom), α-Np and trigonal Te.", "Our list of phases has no other structure of this formula, so none was compared.", "A partly filled 5f shell has several states in r²SCAN, and a calculation can end in one that is up to 0.1 eV per atom above the lowest, with another gap and another ranking of the magnetic orders.", "The moments on neptunium are the spins alone, without the orbital moment, which opposes the spin and is usually as large or larger. The real moments on neptunium, and their order, may be quite different, or they may vanish.", "Neptunium has no stable isotope, so this crystal is radioactive.", "With moments on an open 5f shell, the gap in r²SCAN+rVV10 was typically one to two thirds of HSE06's in our tests, both without spin–orbit coupling, which may narrow them.", "With spin–orbit coupling a gap in r²SCAN+rVV10 is usually too narrow, so it needn't be nearer the real one than the gap without.", "r²SCAN+rVV10 can choose the wrong magnetic order, or give one to a crystal that really has none."], "caution": "Some of these results are doubtful; see the notes after them.", "structure": {"cell": {"a": 7.565, "b": 13.072, "c": 7.457, "beta": 109.66}, "sites": [["Li", "2a", 0, 0, 0], ["Li", "4g", 0, 0.3329, 0], ["Y", "4h", 0, 0.1662, 0.5], ["Np", "2d", 0, 0.5, 0.5], ["Te", "4i", 0.2461, 0, 0.7578], ["Te", "8j", 0.2444, 0.1698, 0.2433]], "relaxed_in": "r²SCAN+rVV10", "before_relaxation": {"source": "a calculated one from the Alexandria database", "space_group": "C2/m", "cell": {"a": 7.572, "b": 13.085, "c": 7.494, "beta": 109.56}, "sites": [["Li", "2a", 0, 0, 0], ["Li", "4g", 0, 0.3321, 0], ["Y", "4h", 0, 0.1659, 0.5], ["Np", "2d", 0, 0.5, 0.5], ["Te", "4i", 0.2486, 0, 0.7576], ["Te", "8j", 0.2457, 0.1685, 0.2432]]}}, "values": {"formation_energy_eV_per_atom": -1.45, "energy_above_hull_meV_per_atom": 7, "cohesive_energy_eV_per_atom": 4.24, "band_gap_eV": 0.7, "gap_is_direct": false, "least_direct_gap_eV": 1.01, "density_g_per_cm3": 5.74, "volume_Å3_per_atom": 28.94, "magnetic_order": "ferromagnetic", "kind_of_order_is_decided_in_this_method": false, "net_moment_μB_per_formula_unit": 4.0, "formation_energy_with_spin_orbit_eV_per_atom": -1.428, "band_gap_with_spin_orbit_eV": 0.43, "dimensions_of_bonding": 3, "is_polar": false, "nearest_neighbours_Å": {"Li–Te": 3.0, "Y–Te": 3.08, "Np–Te": 3.14}, "neighbours": {"Li1": "6 Te (2 at 3.00 and 4 at 3.06 Å) [LiTe₆ octahedron]", "Li2": "6 Te (2 at 3.00 and 4 at 3.06 Å) [LiTe₆ octahedron]", "Y": "6 Te at 3.08 Å [YTe₆ octahedron]", "Np": "6 Te at 3.14 Å [NpTe₆ octahedron]", "Te1": "3 Li (1 at 3.00 and 2 at 3.06 Å), 2 Y at 3.08 Å and 1 Np at 3.14 Å", "Te2": "3 Li (1 at 3.00 and 2 at 3.06 Å), 2 Y at 3.08 Å and 1 Np at 3.14 Å"}, "lowest_mixture_of_other_formulas": [{"formula": "LiYTe2", "space_group": "R-3m", "share_of_atoms": 0.667, "formation_energy_eV_per_atom": -1.532, "structure_is_by_analogy": true}, {"formula": "Np2Te3", "space_group": "Pnma", "share_of_atoms": 0.208, "formation_energy_eV_per_atom": -1.386, "structure_is_by_analogy": true}, {"formula": "Li2Te", "space_group": "Fm-3m", "share_of_atoms": 0.125, "formation_energy_eV_per_atom": -1.178, "structure_is_from": "the Materials Project"}], "energy_above_that_mixture_meV_per_atom": 7}, "notes_on_the_results": {"notes": ["The hull is built from a list of measured and predicted phases of these elements, in the same method. Most of those were relaxed by a learned potential and then loosely by DFT, which in a few left the potential's cell as it was. Where a further search of such a phase's structure and magnetic order ended lower and lowers the hull, that result counts.", "Through its 6 Te, each Li shares edges with 6 Li, 4 Y and 2 Np, and corners with 4 Y and 2 Np. Through its 6 Te, Y shares edges with 6 Li, 3 Y and 3 Np, and corners with 6 Li. Through its 6 Te, Np shares edges with 6 Li and 6 Y, and corners with 6 Li.", "The magnetic order is undecided, since the lowest states are too close to rank with confidence.", "The gap depends on the order: in r²SCAN+rVV10 and on the same k-points, another state, with opposed spins and no net moment, has a gap that is 0.10 eV wider.", "The band gap is indirect, from Γ to the zone-boundary point k = (0.5, 0.5, −0.5). Both edges of the gap belong to the majority spin. The least direct gap within one spin lies at the zone-boundary point k = (0.5, 0.5, −0.5). Here k is in the reciprocal axes of the conventional cell."]}, "run_times": {"relaxation_and_ground_state": ["The learned potential PET-OMat, first guess at the structure, which DFT may not use (12 atoms): 12 s on 4 vCPUs (Intel Xeon).", "r²SCAN+rVV10 single point (12 atoms, 3×3×3 k-mesh, spin-polarised): 4.2 min on 4 vCPUs (Intel Xeon).", "r²SCAN+rVV10 single point, 12 runs (spin-polarised): from 19 s (12 atoms, 4×4×4 k-mesh, light settings) to 16 min (48 atoms, 42 k-points) on 16 vCPUs, summing to 41 min.", "r²SCAN+rVV10 relaxation (12 atoms, 4×4×4 k-mesh, spin-polarised, 6 steps): 3.3 min on 16 vCPUs (Intel Xeon).", "r²SCAN+rVV10 relaxation (12 atoms, 5×5×5 k-mesh, spin-polarised, 4 steps): 12 min on 32 vCPUs (Intel Xeon).", "r²SCAN+rVV10 relaxation, with its SCF unconverged (12 atoms, 5×5×5 k-mesh, spin-polarised): 3.6 min on 16 vCPUs (Intel Xeon).", "r²SCAN+rVV10 single point with band energies, 3 runs (12 atoms, spin-polarised): from 42 s (36 k-points, bands at 14 k-points) to 3.3 min (168 k-points, bands at 62 k-points) on 16 vCPUs (Intel Xeon), summing to 7.0 min.", "r²SCAN+rVV10+SOC single point with band energies, 2 runs (12 atoms, 36 k-points): 4.1 min (bands at 14 k-points) and 19 min (with a search for the band edges over many further k-points) on 16 vCPUs (Intel Xeon).", "Together these used 27 vCPU-hours."]}}